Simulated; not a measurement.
{"formula": "Rb2S2", "space_group": "P-62m", "property": "point defect", "of": {"defect": "As on S's site", "site": ["S", "4h", "1/3", "2/3", 0.1786]}, "method": {"name": "HSE06 supercell at one k-point, with the atoms held where r²SCAN+rVV10 left them after a search in PBEsol, and corrected for its size", "program": "VASP 6.6.1, with our DFT code for the band gap and the permittivities, and pydefect 0.10.1 for the correction"}, "notes": ["Charges from +1 to −1 were calculated, in a supercell of 48 atoms whose images lie 10.7 Å apart. There, at one mean-value k-point, away from Γ, VASP relaxed eleven defect structures with PBEsol, and then, with r²SCAN+rVV10, the best at each charge that the defect held. A relaxation stops, often at its first step in the second functional, once it is predicted to gain under 4 meV more in the first or 8 meV in the second, and that gain is counted. One that runs out of steps may have up to 50 meV left. The size correction (after Kumagai and Oba) uses a static permittivity of 4.7 to 6.4 by axis. Of two sites it is on the one that is lowest at a charge of −1, by 0.05 eV in PBEsol. Its other charges were started only there, and on another site its levels may differ.", "Each charge's spin was chosen at a k-point that splits degenerate levels, and in PBEsol unless another came close there, so a higher one may be the true one. Only the nearest neighbours are listed, so longer bonds may be left out.", "The remaining notes are on the crystal's structure and ground state.", "The gap in r²SCAN+rVV10 is typically 20 to 30% too narrow, by our tests."], "caution": "Some of these results are doubtful; see the notes after them.", "structure": {"cell": {"a": 8.855, "c": 5.981}, "sites": [["Rb", "3f", 0.3054, 0, 0], ["Rb", "3g", 0.6408, 0, 0.5], ["S", "2e", 0, 0, 0.3228], ["S", "4h", "1/3", "2/3", 0.1786]], "relaxed_in": "r²SCAN+rVV10", "starting_structure": "a calculated one from the Materials Project"}, "values": {"host_band_gap_eV": 2.67, "stable_charges": [1, 0, -1], "transition_levels": [{"charges": "+1/0", "above_valence_band_eV": 0.66, "below_conduction_band_eV": 2.02}, {"charges": "0/-1", "above_valence_band_eV": 2.11, "below_conduction_band_eV": 0.57}]}, "ground_state": {"method": "r²SCAN+rVV10", "program": "our DFT code", "energy_above_hull_meV_per_atom": 0, "magnetic_order": "none"}, "notes_on_the_results": {"notes": ["VASP then ran HSE06 on three of the defect's structures and on the perfect cell, with the atoms held. Those are the states that were stable in r²SCAN or might become so, and the hybrid hasn't tested any other charge. The valence-band top is the perfect cell's highest level, moved by r²SCAN's step from its k-point to the true top, and the gap of 2.7 eV is HSE06's by our DFT code.", "As the Fermi level rises through the gap, the defect's charge goes from +1 to 0, then −1. (+1/0) lies 0.66 eV above the valence-band top and 2.02 eV below the conduction-band bottom. (0/−1) lies 2.11 eV above the valence-band top and 0.57 eV below the conduction-band bottom.", "Counting from the valence-band top, the study from r²SCAN+rVV10's energies, in the same gap, has (+1/0) at 0.67 eV; (0/−1) at 2.05 eV.", "At a charge of −1, it has 1 S at 2.37 Å, where S had 1 S at 2.14 Å. At a charge of 0, with one unpaired electron and 65% of the atoms' spin on one As, it has 1 S at 2.25 Å, where S had 1 S at 2.14 Å. At a charge of +1, with two unpaired electrons and 63% of the atoms' spin on one As, it has 1 S at 2.15 Å, where S had 1 S at 2.14 Å.", "In the study in r²SCAN, the last electron at a charge of −1 is bound hardly more deeply, if at all, than one that traps itself in the perfect crystal, which gains at least 0.64 eV with its self-interaction avoided. So it may belong or pass to the host, and that charge may not be stable. HSE06 often makes so wide a gap too narrow, by a few tenths of an eV or, in the widest, by over 2 eV, so levels may lie further from one edge or both than is given, and one just inside the true gap may be missed.", "Another form of this crystal is 1 meV per atom lower, so this one may be unstable to a distortion that this supercell can't hold."], "on_the_method": {"known_error": "Only two deep acceptors' levels were checked, which were 0.06 and 0.13 eV deeper than measured."}}, "run_times": {"this_property": ["Our DFT code, r²SCAN single point, 2 runs (12 atoms): 10 s (36 k-points) and 16 s (175 k-points) on 4 vCPUs (AMD EPYC).", "Our DFT code, r²SCAN single point with band energies (12 atoms, 36 k-points, bands at 45 k-points): 9 s on 16 vCPUs (AMD EPYC).", "Our DFT code, r²SCAN single point with band energies, 2 runs (12 atoms, 36 k-points): 13 s (bands at 13 k-points) and 15 s (bands at 11 k-points) on 4 vCPUs (AMD EPYC).", "Our DFT code, HSE06 single point (12 atoms, 36 k-points): 38 s on 16 vCPUs (AMD EPYC).", "Our DFT code, r²SCAN single point with band energies (12 atoms, 80 k-points, bands at 4 k-points): 12 s on 4 vCPUs (AMD EPYC).", "Our DFT code, r²SCAN DFPT Γ-point phonons, permittivity and Born charges with their ground state (12 atoms, 45 k-points, further k-points of its own for the field's response): 40 s on 16 vCPUs (AMD EPYC).", "pydefect, finite-size charge corrections, 12 runs: 2 to 6 s each on 4 vCPUs (AMD EPYC), summing to 41 s.", "Its runs, timed or not, include those on the perfect crystal, and the semilocal search for the defect's structures."]}}